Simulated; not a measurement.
{"formula": "Bi2Mo3O12", "space_group": "P2_1/c", "property": "point defect", "of": {"defect": "Mn on Mo's site", "site": ["Mo", "4e", 0.2601, 0.1321, 0.8006]}, "method": {"name": "DD-RSH-CAM supercell at one k-point, with the atoms held where r²SCAN left them after a search in PBEsol, and corrected for its size", "program": "VASP 6.6.1, with our DFT code for the band gap and the permittivities, and pydefect 0.10.1 for the correction", "known_error": "Only four levels of V to Ni in semiconductors were checked, which were 0.5 eV from measured ones on average and up to 1.2."}, "notes": ["Only the nearest neighbours are listed, so longer bonds may be left out.", "The remaining notes are on the crystal's structure and ground state.", "With spin–orbit coupling a gap in r²SCAN is usually too narrow, so it needn't be nearer the real one than the gap without."], "caution": "Some of these results are doubtful; see the notes after them.", "values": {"host_band_gap_eV": 4.48, "stable_charges": null, "transition_levels": [{"charges": "0/-1", "above_valence_band_eV": null, "below_conduction_band_eV": null}, {"charges": "-1/-2", "above_valence_band_eV": null, "below_conduction_band_eV": null}, {"charges": "-2/-3", "above_valence_band_eV": null, "below_conduction_band_eV": null}]}, "structure": {"cell": {"a": 7.709, "b": 11.463, "c": 11.951, "beta": 114.61}, "sites": [["Bi", "4e", 0.09, 0.1294, 0.4181], ["Bi", "4e", 0.2634, 0.6329, 0.7562], ["Mo", "4e", 0.0435, 0.6139, 0.4191], ["Mo", "4e", 0.2601, 0.1321, 0.8006], ["Mo", "4e", 0.4241, 0.6501, 0.1073], ["O", "4e", 0.0444, 0.2087, 0.8007], ["O", "4e", 0.0606, 0.0542, 0.2394], ["O", "4e", 0.1276, 0.2108, 0.0783], ["O", "4e", 0.1345, 0.5493, 0.5777], ["O", "4e", 0.1564, 0.0584, 0.6603], ["O", "4e", 0.2219, 0.6962, 0.1489], ["O", "4e", 0.2319, 0.7043, 0.4328], ["O", "4e", 0.2962, 0.5606, 0.9791], ["O", "4e", 0.3035, 0.0289, 0.9111], ["O", "4e", 0.3754, 0.2069, 0.4284], ["O", "4e", 0.4568, 0.0503, 0.2799], ["O", "4e", 0.4881, 0.185, 0.7973]], "relaxed_in": "r²SCAN", "starting_structure": "a calculated one from the Materials Project"}, "ground_state": {"method": "r²SCAN", "program": "our DFT code", "energy_above_hull_meV_per_atom": 0, "magnetic_order": "none"}, "notes_on_the_results": {"notes": ["Charges from +1 to −3 were calculated, in a supercell of 136 atoms whose images lie 12.0 Å apart. There, at one mean-value k-point, away from Γ, VASP relaxed 27 defect structures with PBEsol, and then, with r²SCAN, the best at each charge that the defect held. A relaxation stops, often at its first step in the second functional, once it is predicted to gain under 4 meV more in the first or 8 meV in the second, and that gain is counted. One that runs out of steps may have up to 50 meV left. The size correction (after Kumagai and Oba) uses a static permittivity of 18 to 37 by axis. Of three sites it is on the one that is lowest at a charge of +1, by 0.59 and 0.72 eV in PBEsol. Its other charges were started only there, and on another site its levels may differ.", "VASP then ran DD-RSH-CAM on five of the defect's structures and on the perfect cell, with the atoms held. Those are the states that were stable in r²SCAN or might become so, and the hybrid hasn't tested any other charge. The valence-band top is the perfect cell's highest level, moved by r²SCAN's step from its k-point to the true top, and the gap of 4.5 eV is DD-RSH-CAM's by our DFT code. These values leave out spin–orbit coupling, which narrows the ground state's gap by 0.17 eV. DD-RSH-CAM's share of exact exchange falls from 100% at short range to 20% at long range, which is the inverse of the crystal's electronic permittivity, and is half way between at 0.4 Å. Where a band edge is made of d levels whose shell isn't full, DD-RSH-CAM's gap can be far too wide: by 1 to 3 eV in the monoxides from MnO to NiO (Liu et al., 2020, J. Phys.: Condens. Matter 32, 015502). In our tests it is 0.7 eV too wide in TiO₂, whose shell is empty, and in LiCoO₂, whose cobalt has no moment, it is 6.5 eV where HSE06 gives 4.2.", "As the Fermi level rises through the gap, the defect's charge seems to go from 0 to −1, then −2, then −3. (0/−1) isn't settled, and came out 1.28 eV above the valence-band top and 3.20 eV below the conduction-band bottom. (−1/−2) isn't settled, and came out 1.45 eV above the valence-band top and 3.03 eV below the conduction-band bottom. (−2/−3) isn't settled, and came out 1.98 eV above the valence-band top and 2.50 eV below the conduction-band bottom. No positive state was found to be stable in the gap.", "Counting from the valence-band top, the study from r²SCAN's energies, in HSE06's gap of 3.7 eV, has (+1/0) at 1.22 eV; (0/−1) at 1.56 eV; (−1/−2) at 2.46 eV; (−2/−3) at 2.62 eV. That puts (+1/0) 2.46 eV, (0/−1) 2.12 eV, (−1/−2) 1.22 eV and (−2/−3) 1.06 eV below HSE06's conduction-band bottom.", "At a charge of 0, with one unpaired electron and 62% of the atoms' spin on one Mn, it has 4 O at 1.59 to 1.72 Å, where Mo had 4 O at 1.70 to 1.88 Å. At a charge of −1, with two unpaired electrons and 74% of the atoms' spin on one Mn, it has 4 O at 1.62 to 1.79 Å, where Mo had 4 O at 1.70 to 1.88 Å. At a charge of −2, with three unpaired electrons and 82% of the atoms' spin on one Mn, it has 4 O at 1.66 to 1.96 Å, where Mo had 4 O at 1.70 to 1.88 Å, and lies 0.3 Å off the site. At a charge of −3, with four unpaired electrons and 91% of the atoms' spin on one Mn, it has 4 O at 1.74 to 1.99 Å, where Mo had 4 O at 1.70 to 1.88 Å, and lies 0.3 Å off the site.", "At a charge of 0, DD-RSH-CAM leaves a force of 5.5 eV/Å, net of any in the perfect cell, on an atom, so that state might gain up to some tenths of an eV by relaxing.", "Where Mn has a partly filled d or f shell, its levels are less sure, since its structures and spins are r²SCAN's, and a hybrid too can misplace such a shell. At a charge of 0 the host's own atoms have taken moments in the hybrid, which the runs without spin lack. That can make it far too stable, so these levels and energies can't be trusted.", "Another form of this crystal is 1 meV per atom lower, so this one may be unstable to a distortion that this supercell can't hold.", "The remaining notes are on the crystal's structure and ground state.", "The ground state's band edges weren't searched for again with spin–orbit coupling, so its gap with that may be too wide.", "Without spin–orbit coupling, a wide gap in r²SCAN of an oxide of Bi is typically within about 10% of the measured edge of absorption."]}, "run_times": {"this_property": ["Our DFT code, r²SCAN DFPT permittivity and Born charges with their ground state (68 atoms, 20 k-points, further k-points of its own for the field's response): 2.1 min on 16 vCPUs (AMD EPYC).", "Our DFT code, RPA@r²SCAN dielectric matrix at one q-point with its ground state (68 atoms, 1 k-point, 4,005 empty bands, 100 eV screening cutoff): 6.5 min on 16 vCPUs (AMD EPYC).", "Our DFT code, DD-RSH-CAM single point (68 atoms, 6 k-points): 4.7 min on 32 vCPUs (AMD EPYC).", "Our DFT code, DD-RSH-CAM's screened stand-in single point with band energies (68 atoms, 6 k-points, bands at 3 k-points): 7.3 min on 32 vCPUs (AMD EPYC).", "Our DFT code, r²SCAN single point (68 atoms, 12 k-points): 19 s on 16 vCPUs (AMD EPYC).", "Our DFT code, HSE06 single point with band energies (68 atoms, 6 k-points, bands at 3 k-points): 7.0 min on 32 vCPUs (AMD EPYC).", "Our DFT code, r²SCAN single point with band energies (68 atoms, 24 k-points, bands at 4 k-points): 31 s on 16 vCPUs (AMD EPYC).", "Our DFT code, r²SCAN DFPT Γ-point phonons, permittivity and Born charges with their ground state (68 atoms, 20 k-points, further k-points of its own for the field's response): 13 min on 16 vCPUs (AMD EPYC).", "pydefect, finite-size charge corrections, 31 runs: 2 to 4 s each on 4 vCPUs, summing to 82 s.", "Its runs, timed or not, include those on the perfect crystal, and the semilocal search for the defect's structures."]}}